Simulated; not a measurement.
{"formula": "CsRb2Ge2Br7", "space_group": "C2/m", "property": "effective masses", "method": {"name": "r²SCAN+rVV10 without spin–orbit coupling or phonons, as the bare bands' conductivity masses, averaged over each edge's carriers at 300 K", "program": "The DFT code and BoltzTraP2 26.3.1", "known_error": "In our tests against HSE06 with spin–orbit coupling, r²SCAN's mean masses were 8% off for the electrons of 12 semiconductors and 13% off for the holes of nine, which were mostly too light."}, "notes": ["A carrier's mass is the harmonic mean over directions.", "The distance to the next band is the least at one k-point, among the states within 0.1 eV of the edge.", "Values are capped at 50 mₑ. A heavier mass is only rough, and the interpolation's noise can make it far too light.", "Coordinates of k are in the reciprocal axes of the conventional cell.", "The remaining notes are on the crystal's structure and ground state.", "The gap of a halide in r²SCAN+rVV10 is typically 25 to 35% too narrow, by our tests."], "structure": {"cell": {"a": 7.79, "b": 7.73, "c": 14.481, "beta": 105.14}, "sites": [["Cs", "2a", 0, 0, 0], ["Rb", "4i", 0.1745, 0, 0.3609], ["Ge", "4i", 0.3883, 0, 0.7967], ["Br", "2b", 0, 0.5, 0], ["Br", "4i", 0.2995, 0, 0.6021], ["Br", "8j", 0.1625, 0.2448, 0.8022]], "relaxed_in": "r²SCAN+rVV10", "starting_structure": "a calculated one from the Alexandria database"}, "values": {"electron_mass_mₑ": 0.27, "electron_masses_by_direction_mₑ": {"along a": 0.17, "along b": 0.19, "normal to the ab plane": 9.2}, "electron_density_of_states_mass_mₑ": 0.61, "effective_density_of_conduction_states_at_300_K_per_cm3": 1.2e+19, "conduction_bottom_at": "zone-boundary point k = (0, 1, 0)", "distance_to_the_next_conduction_band_eV": 0.0, "hole_mass_mₑ": 0.18, "hole_masses_by_direction_mₑ": {"along a": 0.12, "along b": 0.13, "normal to the ab plane": "over 50"}, "hole_density_of_states_mass_mₑ": 0.47, "effective_density_of_valence_states_at_300_K_per_cm3": 8e+18, "valence_top_at": "zone-boundary point k = (0, 1, 0)", "distance_to_the_next_valence_band_eV": 0.45}, "ground_state": {"method": "r²SCAN+rVV10", "program": "dft", "energy_above_hull_meV_per_atom": 15, "magnetic_order": "none"}, "notes_on_the_results": {"notes": ["Holes, whose edge lies at the zone-boundary point k = (0, 1, 0): 0.12 mₑ along a, 0.13 along b and 200 normal to the ab plane, with a harmonic mean of 0.18. Their density-of-states mass, with all bands and valleys, is 0.47 mₑ. At the edge's own wavevector, the next band lies 0.47 eV lower. Among the states within 0.1 eV of the edge, that vertical distance falls to about 0.45 eV."]}, "run_times": {"this_property": ["r²SCAN+rVV10 single point with band energies, 6 runs (12 atoms, 24 k-points): from 16 s (bands at 151 k-points) to 45 s (bands at 320 k-points) on 16 vCPUs (Intel Xeon), summing to 3.2 min.", "BoltzTraP2, band interpolation and Boltzmann transport (12 atoms, 6 bands, 702 irreducible k-points): 24 s on 4 vCPUs (AMD EPYC).", "Together these used 54 vCPU-minutes."]}}